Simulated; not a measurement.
{"property": "hyperfine couplings of a paramagnetic defect, as ESR and ENDOR would see them", "host": "monoclinic ZrO₂", "formula": "ZrO2", "defect": "N on a site of O next to Si on a site of Zr", "symbol": "N_O–Si_Zr", "charge": 0, "spin_S": "1/2", "lies_on": "site 1 of O's 2 kinds (4 Zr at a mean 2.21 Å in the crystal)", "method": "Every coupling is calculated by DFT, and not measured, in the plane-wave PAW program VASP 6.6.1 (a patched build), with the tensors as in Szász, Hornos, Marsman and Gali (Phys. Rev. B 88, 075202). Each is under its method's name: the screened hybrid HSE06; DD-PBE0, an unscreened hybrid with a share of 1/ε∞ = 0.206 of exact exchange (with ε∞ from r²SCAN in our DFT code); the meta-GGA r²SCAN; or the GGA PBEsol. With less exact exchange a trapped carrier tends to spread further. The cell has 144 sites, on r²SCAN's lattice from our DFT code, with the Γ point alone, a cutoff of 400 eV and the PAW files N, O, Si_GW and Zr_sv_GW. The starting structure and the spin came from an earlier search over sites, shapes and spins, in r²SCAN and HSE06 in our DFT code. HSE06 relaxed it at that spin, aiming at forces under 0.05 eV/Å. Each method was then made self-consistent at that one structure and spin, from HSE06's orbitals. The contact term includes VASP's perturbative term for the core's polarisation at N and O, which VASP finds with a GGA's potential in every method. It leaves out the frozen core's polarisation at Si and Zr. The calculation is scalar-relativistic, with no spin–orbit coupling, and so has no g shift and no orbital term. It has no vibrations either. Nuclear spins, moments and abundances are from EasySpin's table, after Stone (IAEA INDC(NDS)-0658 and 0650).", "lab_check": "For nuclei other than transition-metal guests' own, the method passed its check against 73 measured couplings of 45 centres: HSE06's median error in a coupling's size was 7%, with 65 within 30%. DD-PBE0's was 7%, r²SCAN's 10% and PBEsol's 19%. HSE06's median error in 16 measured quadrupole couplings' sizes was 8%, and 58 of 71 centres had the point group of their source's model. Signs weren't checked, and many of the measured values were read from abstracts or from others' tables. Another 8 measured centres have no finished calculation.", "known_error": "In tests in HSE06 on a few centres, the largest coupling of the atom with the most spin changed by up to 7% in a cell twice as large (5 centres, in SiC, AlN, Si₃N₄ and HfO₂), by up to 3% with a higher cutoff and finer grids (9 centres), and by under 1% when relaxed further (10). In the first two of those tests, weaker couplings changed by up to 11% and 6%. All of those were at the Γ point. For five more centres in smaller cells of InGaZnO₄, In₂O₃ and ZnO, three of them at a mean-value point, the higher cutoff and finer grids changed none by over 4%. In narrower gaps the spin reaches further, and the errors are larger: for Se⁺ in Si, in PBEsol, 512 sites on a mesh changed the nearest Si's coupling by about 20%, and a weaker one by over a factor of two. Each PAW file was tested on a few small radicals or free ions, against all-electron X2C in PySCF in the same functional, with the coupling's operator by our own code. Each isotope below has VASP's error in a for the worst test with s-like spin, and for the worst with pure p or d spin, whose a comes from polarisation alone, where there was such a test. Those errors are percentages of the all-electron HSE06 value, and a positive one lies on the side away from zero. With p or d spin, much of r²SCAN's and PBEsol's difference from HSE06 in a is this error in the core's treatment, so b and the atoms' spins compare the functionals more fairly. The field gradients weren't tested in that way. Quadrupole couplings of B, Zn, Ga, Ge and In may be somewhat off. Searching 61 defects again, with three times the random moves, found a lower state at 7 of their 183 stable charges (4%).", "definitions": "Couplings are for H = S·A·I, with the state's whole spin S, and include the sign of the isotope's magnetic moment. The isotropic part a is the contact term. The axial part b is half of the dipolar principal value of largest size, so an axial tensor has a + 2b along its axis and a − b across it. At g = 2, 28.0 MHz splits a line by 1 mT. Vzz is the electric field gradient's principal value of largest size, and η is |Vxx − Vyy|/|Vzz|. In the methods other than HSE06, b and Vzz are from the principal values whose axes lie nearest to HSE06's. An atom's spin is the net spin, in electrons, of all the space that is nearer to it than to any other atom, so a vacancy's is shared among its neighbours. The parts by angular momentum are those within its PAW sphere, which misses much of a diffuse orbital and can take in some of a neighbour's. Places are in Å from the defect's middle. They and the axes are in the Cartesian frame of the primitive cell below. A small v is a vacancy.", "notes": ["In the search this charge was never the lowest, at any Fermi level in the gap, so it would be seen only out of equilibrium, as after light or irradiation.", "A small a of Zr is rough, and wasn't used in finding the point group. The couplings were calculated with VASP's fine grid doubled. "], "structure_in_HSE06": {"in_words": "One Si lies 0.58 Å from a 7-fold site of Zr, with 3 O at 1.65 to 1.70 Å and 1 N at 1.77 Å. One N lies 0.67 Å from a 4-fold site of O, with 1 Si at 1.77 Å, 6 O at 2.41 to 3.01 Å and 3 Zr at 2.42 to 2.86 Å. Those two atoms are 1.77 Å apart.", "atoms_as_element_x_y_z_spin": ["Si -0.55 0.48 -0.50 0.00", "N 0.55 -0.48 0.50 0.79", "O -1.79 -0.58 -0.76 0.02", "O -1.13 1.83 0.24 0.00", "O -0.62 1.03 -2.11 0.00", "O 1.30 1.68 1.26 0.13", "Zr 2.25 -2.04 -0.20 0.00", "Zr 1.85 0.11 2.51 0.00", "O 1.31 -1.23 -1.92 0.01", "O 2.92 -1.43 1.73 0.00", "Zr -0.46 -2.59 2.14 0.00", "O 1.80 1.71 -1.64 0.00", "Zr -2.47 0.01 -2.75 0.00", "O 0.29 -1.09 3.44 0.00"]}, "spin_on_all_atoms_by_element": {"HSE06": {"N": 0.79, "O": 0.2, "Si": 0.0, "Zr": 0.01}, "DD-PBE0": {"N": 0.78, "O": 0.21, "Si": 0.0, "Zr": 0.01}, "r²SCAN": {"N": 0.77, "O": 0.23, "Si": -0.01, "Zr": 0.01}, "PBEsol": {"N": 0.69, "O": 0.29, "Si": 0.0, "Zr": 0.02}}, "isotopes": {"¹⁴N": {"I": "1", "γ/2π_MHz/T": 3.078, "Q_barn": 0.02044, "natural_abundance_percent": 99.632, "tests_on_radicals": {"with s-like spin": {"all_electron_a_in_HSE06_MHz": 127, "VASP's_error_percent": {"HSE06": 2, "r²SCAN": 13, "PBEsol": 5}}, "with pure p spin": {"all_electron_a_in_HSE06_MHz": 26.2, "VASP's_error_percent": {"HSE06": 6, "r²SCAN": 67, "PBEsol": 22}}, "VASP's_error_in_b_in_HSE06_percent": 3}}, "²⁹Si": {"I": "1/2", "γ/2π_MHz/T": -8.465, "natural_abundance_percent": 4.6832, "tests_on_radicals": {"with s-like spin": {"all_electron_a_in_HSE06_MHz": -416, "VASP's_error_percent": {"HSE06": 1, "r²SCAN": -5, "PBEsol": 2}}, "with pure p spin": {"all_electron_a_in_HSE06_MHz": -145, "VASP's_error_percent": {"HSE06": 3, "r²SCAN": -15, "PBEsol": 8}}, "VASP's_error_in_b_in_HSE06_percent": -1}}, "¹⁷O": {"I": "5/2", "γ/2π_MHz/T": -5.774, "Q_barn": -0.0256, "natural_abundance_percent": 0.038, "tests_on_radicals": {"with s-like spin": {"all_electron_a_in_HSE06_MHz": -275, "VASP's_error_percent": {"HSE06": 3, "r²SCAN": 15, "PBEsol": 6}}, "with pure p spin": {"all_electron_a_in_HSE06_MHz": -58.8, "VASP's_error_percent": {"HSE06": 5, "r²SCAN": 69, "PBEsol": 19}}, "VASP's_error_in_b_in_HSE06_percent": 2}}, "⁹¹Zr": {"I": "5/2", "γ/2π_MHz/T": -3.975, "Q_barn": -0.176, "natural_abundance_percent": 11.22, "tests_on_radicals": {"with pure d spin": {"all_electron_a_in_HSE06_MHz": 241, "VASP's_error_percent": {"HSE06": 16, "r²SCAN": 58}}, "with s-like spin": {"all_electron_a_in_HSE06_MHz": -255, "VASP's_error_percent": {"HSE06": -12, "r²SCAN": -9, "PBEsol": -10}}, "VASP's_error_in_b_in_HSE06_percent": 0}}}, "about_the_shells": "No symmetry was imposed on the runs. The approximate point group has those of the crystal's operations that keep the nearby atoms within 0.07 Å (0.2 Å in a flexible network, if its bonds match), and the main spins and their couplings within 15%, in HSE06 or on a mesh if one was run. Spins and tensors are averaged over it, since the supercell and its k-point often have less symmetry than the defect. Where they split like nuclei by more than that, the group found is too low. A shell is the nuclei of one element that lie about as far from the defect's middle and whose principal values match within about 5% of the largest, by symmetry or by chance. Its values are their mean, and its place, neighbours and axis are those of one of them. Only the defect's own atoms, those with the most spin and the most strongly coupled are given, and none that lies nearly as close to the defect's image in the next cell. The values are for one frozen structure, whose spin can be gathered on fewer atoms than ESR finds. A real centre that hops or tunnels between like distortions shows their average, and one on another of the host's sites may differ.", "approximate_point_group": "C1", "shells": [{"nucleus": "¹⁴N", "count": 1, "role": "the defect's own and the one with the most spin in HSE06", "place_Å": "0.55 -0.48 0.50", "neighbours": "1 Si at 1.77 Å and 3 Zr at 2.42 to 2.86 Å", "spin_on_each_atom": {"HSE06": 0.79, "DD-PBE0": 0.778, "r²SCAN": 0.768, "PBEsol": 0.689}, "spin_in_its_sphere_in_HSE06": {"s": 0.019, "p": 0.506}, "isotropic_a_MHz": {"HSE06": 25.4, "DD-PBE0": 23.9, "r²SCAN": 48.8, "PBEsol": 20.2}, "core's_part_of_a_in_HSE06_MHz": -36.8, "axial_b_MHz": {"HSE06": 36.0, "DD-PBE0": 35.6, "r²SCAN": 35.8, "PBEsol": 31.1}, "principal_values_in_HSE06_MHz": [97.4, -11.3, -9.97], "axis_of_b_in_HSE06": "0.50 0.80 0.33", "quadrupole_coupling_eQVzz/h_MHz": {"HSE06": 4.89, "DD-PBE0": 4.83, "r²SCAN": 4.71, "PBEsol": 4.19}, "η_in_HSE06": 0.78}, {"nucleus": "²⁹Si", "count": 1, "role": "the defect's own", "place_Å": "-0.55 0.48 -0.50", "from_the_nearest_atom_with_the_most_spin_Å": 1.77, "neighbours": "3 O at 1.65 to 1.70 Å and 1 N at 1.77 Å", "spin_on_each_atom": {"HSE06": -0.003, "DD-PBE0": -0.002, "r²SCAN": -0.005, "PBEsol": -0.001}, "spin_in_its_sphere_in_HSE06": {"s": -0.004, "p": -0.007, "d": 0.004}, "isotropic_a_MHz": {"HSE06": 39.4, "DD-PBE0": 37.8, "r²SCAN": 39.7, "PBEsol": 33.8}, "axial_b_MHz": {"HSE06": 0.96, "DD-PBE0": 0.96, "r²SCAN": 0.9, "PBEsol": 1.03}, "principal_values_in_HSE06_MHz": [41.3, 39.0, 37.8], "axis_of_b_in_HSE06": "0.87 -0.22 -0.44"}, {"nucleus": "¹⁷O", "count": 1, "place_Å": "1.30 1.68 1.26", "from_the_nearest_atom_with_the_most_spin_Å": 2.41, "neighbours": "3 Zr at 2.07 to 2.17 Å", "spin_on_each_atom": {"HSE06": 0.134, "DD-PBE0": 0.14, "r²SCAN": 0.145, "PBEsol": 0.18}, "spin_in_its_sphere_in_HSE06": {"s": 0.006, "p": 0.116}, "isotropic_a_MHz": {"HSE06": -46.2, "DD-PBE0": -44.7, "r²SCAN": -51.7, "PBEsol": -37.5}, "core's_part_of_a_in_HSE06_MHz": 19.1, "axial_b_MHz": {"HSE06": -22.7, "DD-PBE0": -23.5, "r²SCAN": -24.2, "PBEsol": -28.3}, "principal_values_in_HSE06_MHz": [-91.6, -23.6, -23.3], "axis_of_b_in_HSE06": "0.35 0.77 0.53", "quadrupole_coupling_eQVzz/h_MHz": {"HSE06": -1.05, "DD-PBE0": -1.1, "r²SCAN": -1.08, "PBEsol": -1.65}, "η_in_HSE06": 0.88}, {"nucleus": "¹⁷O", "count": 1, "place_Å": "-1.79 -0.58 -0.76", "from_the_nearest_atom_with_the_most_spin_Å": 2.66, "neighbours": "1 Si at 1.65 Å and 2 Zr at 2.09 to 2.19 Å", "spin_on_each_atom": {"HSE06": 0.019, "DD-PBE0": 0.02, "r²SCAN": 0.022, "PBEsol": 0.024}, "spin_in_its_sphere_in_HSE06": {"s": 0.001, "p": 0.016}, "isotropic_a_MHz": {"HSE06": -6.73, "DD-PBE0": -6.46, "r²SCAN": -7.33, "PBEsol": -4.92}, "core's_part_of_a_in_HSE06_MHz": 2.63, "axial_b_MHz": {"HSE06": -3.58, "DD-PBE0": -3.64, "r²SCAN": -4.01, "PBEsol": -4.02}, "principal_values_in_HSE06_MHz": [-13.9, -3.18, -3.11], "axis_of_b_in_HSE06": "0.89 -0.23 0.39", "quadrupole_coupling_eQVzz/h_MHz": {"HSE06": -2.49, "DD-PBE0": -2.45, "r²SCAN": -2.28, "PBEsol": -2.18}, "η_in_HSE06": 0.43}, {"nucleus": "⁹¹Zr", "count": 1, "place_Å": "1.85 0.11 2.51", "from_the_nearest_atom_with_the_most_spin_Å": 2.46, "neighbours": "6 O at 2.03 to 2.26 Å and 1 N at 2.46 Å", "spin_on_each_atom": {"HSE06": 0.003, "DD-PBE0": 0.003, "r²SCAN": 0.003, "PBEsol": 0.004}, "spin_in_its_sphere_in_HSE06": {"p": 0.001, "d": -0.002}, "isotropic_a_MHz": {"HSE06": -3.83, "DD-PBE0": -3.65, "r²SCAN": -3.13, "PBEsol": -2.81}, "axial_b_MHz": {"HSE06": -2.91, "DD-PBE0": -2.93, "r²SCAN": -3.05, "PBEsol": -3.04}, "principal_values_in_HSE06_MHz": [-9.64, -1.15, -0.69], "axis_of_b_in_HSE06": "0.53 0.35 0.77", "quadrupole_coupling_eQVzz/h_MHz": {"HSE06": 39.1, "DD-PBE0": 38.8, "r²SCAN": 38.3, "PBEsol": 36.7}, "η_in_HSE06": 0.67}, {"nucleus": "¹⁷O", "count": 1, "place_Å": "1.31 -1.23 -1.92", "from_the_nearest_atom_with_the_most_spin_Å": 2.64, "neighbours": "3 Zr at 2.04 to 2.12 Å", "spin_on_each_atom": {"HSE06": 0.009, "DD-PBE0": 0.01, "r²SCAN": 0.011, "PBEsol": 0.015}, "spin_in_its_sphere_in_HSE06": {"p": 0.008}, "isotropic_a_MHz": {"HSE06": -3.04, "DD-PBE0": -3.11, "r²SCAN": -3.85, "PBEsol": -3.6}, "core's_part_of_a_in_HSE06_MHz": 1.23, "axial_b_MHz": {"HSE06": -1.86, "DD-PBE0": -1.93, "r²SCAN": -2.2, "PBEsol": -2.5}, "principal_values_in_HSE06_MHz": [-6.75, -1.41, -0.95], "axis_of_b_in_HSE06": "-0.64 -0.08 0.76", "quadrupole_coupling_eQVzz/h_MHz": {"HSE06": -1.16, "DD-PBE0": -1.17, "r²SCAN": -1.23, "PBEsol": -1.19}, "η_in_HSE06": 0.61}, {"nucleus": "¹⁷O", "count": 1, "place_Å": "-1.18 -3.20 0.20", "from_the_nearest_atom_with_the_most_spin_Å": 3.24, "neighbours": "3 Zr at 2.05 to 2.15 Å", "spin_on_each_atom": {"HSE06": 0.011, "DD-PBE0": 0.012, "r²SCAN": 0.012, "PBEsol": 0.013}, "spin_in_its_sphere_in_HSE06": {"p": 0.008}, "isotropic_a_MHz": {"HSE06": -2.1, "DD-PBE0": -1.98, "r²SCAN": -2.64, "PBEsol": -1.33}, "core's_part_of_a_in_HSE06_MHz": 1.3, "axial_b_MHz": {"HSE06": -1.81, "DD-PBE0": -1.83, "r²SCAN": -2.05, "PBEsol": -1.96}, "principal_values_in_HSE06_MHz": [-5.71, -0.31, -0.27], "axis_of_b_in_HSE06": "0.59 0.80 -0.06", "quadrupole_coupling_eQVzz/h_MHz": {"HSE06": -0.68, "DD-PBE0": -0.66, "r²SCAN": -0.57, "PBEsol": -0.59}, "η_in_HSE06": 0.44}, {"nucleus": "⁹¹Zr", "count": 1, "place_Å": "-0.46 -2.59 2.14", "from_the_nearest_atom_with_the_most_spin_Å": 2.86, "neighbours": "6 O at 2.00 to 2.27 Å and 1 N at 2.86 Å", "spin_on_each_atom": {"HSE06": 0.004, "DD-PBE0": 0.004, "r²SCAN": 0.003, "PBEsol": 0.004}, "spin_in_its_sphere_in_HSE06": {"p": 0.001}, "isotropic_a_MHz": {"HSE06": -0.6, "DD-PBE0": -0.48, "r²SCAN": -0.21, "PBEsol": -0.74}, "axial_b_MHz": {"HSE06": -1.37, "DD-PBE0": -1.36, "r²SCAN": -1.31, "PBEsol": -1.27}, "principal_values_in_HSE06_MHz": [-3.34, 0.81, 0.72], "axis_of_b_in_HSE06": "0.29 0.85 -0.44", "quadrupole_coupling_eQVzz/h_MHz": {"HSE06": -55.4, "DD-PBE0": -55.0, "r²SCAN": -54.7, "PBEsol": -51.3}, "η_in_HSE06": 0.22}], "agreement_between_methods": {"about": "Each is against HSE06. The overlap is 1 − Σ|s − s′|/Σ(|s| + |s′|) over all atoms, and is 1 where their spins are the same. The counts and the mean are over the shells above that have a principal value of 5 MHz or more in HSE06, and the mean is of the changes' sizes, in the principal value whose axis lies nearest to that of HSE06's largest. DD-PBE0 has nearly HSE06's share of exact exchange in this host, so their agreement is little test.", "DD-PBE0": {"overlap_of_the_atoms'_spins": 0.99, "shells_with_the_same_sign_of_a": "7 of 7", "same_strongest_shell": true, "mean_change_in_the_largest_principal_value_percent": 2}, "r²SCAN": {"overlap_of_the_atoms'_spins": 0.97, "shells_with_the_same_sign_of_a": "7 of 7", "same_strongest_shell": true, "mean_change_in_the_largest_principal_value_percent": 13}, "PBEsol": {"overlap_of_the_atoms'_spins": 0.9, "shells_with_the_same_sign_of_a": "7 of 7", "same_strongest_shell": false, "mean_change_in_the_largest_principal_value_percent": 12}}, "host_crystal": {"space_group": "P2_1/c", "primitive_cell_Å": ["5.1534 0.0000 -0.0098", "0.0000 5.2249 0.0000", "-0.8617 0.0000 5.2606"], "supercell_matrix": [[-1, -2, -1], [1, -2, 1], [-2, 1, 1]], "nearest_image_Å": 12.5}, "run_times": ["a rough start in PBEsol or PBEsol+U, an HSE06 relaxation, and the couplings in HSE06 and then in the three other methods, in VASP (144 atoms): 10,377 s on 16 vCPUs (Intel Xeon)."]}